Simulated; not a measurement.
{"formula": "CsHg2UI6", "space_group": "R-3", "property": "band gap", "method": {"name": "HSE06, without phonons or spin–orbit coupling", "program": "dft", "known_error": "We have no test on such magnets, and in our tests on four magnetic dioxides of actinides HSE06 missed the measured gap by 0.3 eV on average."}, "notes": ["Whether the gap is direct is judged in the zone of the magnetic cell, which is twice as large as the crystal's primitive cell and folds its bands.", "Spin–orbit coupling, which is left out, splits a partly filled f shell, and may change this gap markedly.", "The remaining notes are on the crystal's structure and ground state.", "The ground state's moments on uranium are the spins alone, without the orbital moments that spin–orbit coupling brings. The real moments on uranium, and their order, may be quite different, or they may vanish.", "r²SCAN+U can choose the wrong magnetic order, or give one to a crystal that really has none."], "values": {"band_gap_eV": 1.69, "gap_type": "direct", "least_direct_gap_eV": 1.69, "band_gap_with_spin_orbit_eV": null, "sizes_of_the_largest_moments_within_atomic_spheres_μB": {"U": 1.4}}, "structure": {"cell": {"a": 9.85, "c": 17.939}, "sites": [["Cs", "3a", 0, 0, 0], ["Hg", "6c", 0, 0, 0.2203], ["U", "3b", 0, 0, 0.5], ["I", "18f", 0.0226, 0.2543, 0.594]], "relaxed_in": "r²SCAN+U (U = 1 eV on uranium)", "starting_structure": "a calculated one from the Alexandria database"}, "ground_state": {"method": "r²SCAN+U", "program": "dft", "energy_above_hull_meV_per_atom": 174, "band_gap_eV": 1.09, "band_gap_with_spin_orbit_eV": 1.03, "magnetic_order": "antiferromagnetic"}, "notes_on_the_results": {"notes": ["HSE06 with spin–orbit coupling isn't set up here for magnets. The change that the coupling makes in r²SCAN+U would leave a gap of 1.63 eV, but what it does to this partly filled shell there needn't hold in HSE06.", "The remaining notes are on the crystal's structure and ground state.", "The spins lie 8.3 Å or more apart and hardly couple, so they would be paramagnetic at all but the lowest temperatures."]}, "run_times": {"this_property": ["HSE06 single point with band energies, 2 runs (20 atoms, 2×2×2 k-mesh, bands at 1 k-point, spin-polarised): 8.8 to 11 min each on 32 vCPUs (Intel Xeon).", "PBEsol+U single point, 2 runs (20 atoms, 4 k-points, spin-polarised): 37 to 72 s each on 4 vCPUs (Intel Xeon).", "PBEsol+U search for the lowest filling of the orbitals (20 atoms, 4 k-points, spin-polarised, light settings): 14 min on 4 vCPUs (Intel Xeon).", "Together these used 11 vCPU-hours."]}}